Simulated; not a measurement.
{"formula": "VFePt3", "space_group": "C2/c", "property": "plasma frequency and Fermi velocity", "method": {"name": "r²SCAN", "program": "The DFT code and BoltzTraP2 26.3.1", "known_error": "In our tests on 28 metals, its plasma frequencies missed the measured ones by 13% in the median and were mostly too high, most of all in the magnets Fe and FeSn, at 1.7 and 2.6 times the measured."}, "notes": ["BoltzTraP2 interpolated the bands from 9192 irreducible k-points. The sums over the Fermi surface are at 300 K, without spin–orbit coupling. The plasma frequency is Drude's, unscreened. All electrons are taken to have one mean free path λ, which isn't calculated. Correlations that make electrons heavier are left out.", "These are the figures of the magnetic order that is given, and can change much with that order.", "The remaining notes are on the crystal's structure and ground state.", "r²SCAN puts the magnetic metals Cr, Fe and Co too low in energy beside many of their compounds, so one that has been made can seem unstable, most of all where that element is among its competing phases.", "r²SCAN can give a metal moments that are too large, or that the real one lacks, and can choose the wrong order."], "values": {"plasma_frequency_eV": 3.63, "rms_fermi_velocity_1e5_m_per_s": 3.11, "resistivity_times_mean_free_path_1e-16_ohm_m2": 13.7, "lowest_plasma_frequency_eV": 3.31, "highest_plasma_frequency_eV": 4.14, "resistivity_times_mean_free_path_along_best_axis_1e-16_ohm_m2": 11.4, "resistivity_times_mean_free_path_along_worst_axis_1e-16_ohm_m2": 15.9, "spin_polarisation_of_current_percent": 2}, "structure": {"cell": {"a": 4.673, "b": 13.87, "c": 4.67, "beta": 108.42}, "sites": [["V", "4e", 0, 0.1472, 0.25], ["Fe", "4e", 0, 0.3509, 0.25], ["Pt", "4e", 0, 0.5557, 0.25], ["Pt", "4e", 0, 0.7495, 0.25], ["Pt", "4e", 0, 0.9441, 0.25]], "relaxed_in": "r²SCAN", "starting_structure": "a calculated one from the Alexandria database"}, "ground_state": {"method": "r²SCAN", "program": "dft", "energy_above_hull_meV_per_atom": 38, "magnetic_order": "ferrimagnetic"}, "notes_on_the_results": {"notes": ["The plasma frequency is 4.14 eV at 13° from [101], 3.37 at 13° from [10−1] and 3.31 along b, with a root mean square of 3.63.", "The resistivity times λ is 11.4 × 10⁻¹⁶ Ω m² at 11° from the normal to the ab plane, 14.8 along b and 15.9 at 11° from a, with a harmonic mean of 13.7.", "The mean plasma frequency is 2.59 eV for the majority spin and 2.54 eV for the minority spin, which add in squares. In these sums the two spins have 0.29 and 0.46 states per eV and atom, with root-mean-square velocities of 3.58 and 2.78 × 10⁵ m/s. With one relaxation time, the current's spin polarisation is 2%, in favour of the majority spin."]}, "run_times": {"this_property": ["r²SCAN single point with band energies, 36 runs (10 atoms, 756 k-points, spin-polarised): from 42 s (bands at 362 k-points) to 72 s (bands at 460 k-points) on 16 vCPUs (AMD EPYC), summing to 34 min.", "BoltzTraP2, band interpolation and Boltzmann transport, 4 runs (10 atoms, 15 bands): from 5 s (154 irreducible k-points) to 75 s (3,064 irreducible k-points) on 4 vCPUs (AMD EPYC), summing to 1.7 min.", "BoltzTraP2, band interpolation and Boltzmann transport (10 atoms, 15 bands, 9,192 irreducible k-points): 3.7 min on 32 vCPUs (AMD EPYC).", "Together these used 11 vCPU-hours."]}}